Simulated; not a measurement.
{"formula": "Ba2MgC6O6N6", "space_group": "R-3", "property": "point defect", "of": {"defect": "Ce on Ba's site"}, "method": {"name": "r²SCAN supercell at one k-point, searched from several starting structures in PBEsol, corrected for its size, and set against HSE06's band edges", "program": "VASP 6.6.1, with our DFT code for the band edges and the permittivity, and pydefect 0.10.1 for the correction", "known_error": "Levels of a 4f shell weren't checked against measurement, but in r²SCAN Eu's lay 1.1 and 2.9 eV nearer the valence band, in two crystals, than an empirical model of spectra puts them; formation energies were 0.5 eV off for Schottky and Frenkel pairs, nearly all in halides, and a like calculation of neutral oxygen vacancies was 0.8 eV off."}, "notes": ["Charges from +2 to −4 were calculated, in a supercell of 84 atoms whose images lie 9.9 Å apart. There, at one mean-value k-point, away from Γ, VASP relaxed 33 defect structures with PBEsol, and then, with r²SCAN, the best at each charge that the defect held. A relaxation stops, often at its first step in the second functional, once it is predicted to gain under 4 meV more in the first or 8 meV in the second, and that gain is counted. One that runs out of steps may have up to 50 meV left. The size correction (after Kumagai and Oba) uses a static permittivity of 6.9 to 8.7 by axis.", "Each charge's spin was chosen at a k-point that splits degenerate levels, and in PBEsol unless another came close there, so a higher one may be the true one. Only the nearest neighbours are listed, so longer bonds may be left out.", "The remaining notes are on the crystal's structure and ground state.", "The gap in r²SCAN is typically 20 to 30% too narrow, by our tests."], "caution": "Some of these results are doubtful; see the notes after them.", "values": {"stable_charges": null, "transition_levels": null, "formation_energy_with_fermi_level_at_valence_band_top_eV": null, "formation_energy_with_fermi_level_in_mid_gap_eV": null}, "structure": {"cell": {"a": 6.986, "c": 16.975}, "sites": [["Ba", "6c", 0, 0, 0.216], ["Mg", "3a", 0, 0, 0], ["C", "18f", 0.0583, 0.2121, 0.5896], ["O", "18f", 0.0265, 0.7772, 0.0778], ["N", "18f", 0.0595, 0.219, 0.4101]], "relaxed_in": "r²SCAN", "starting_structure": "a measured one from the Crystallography Open Database"}, "ground_state": {"method": "r²SCAN", "program": "our DFT code", "energy_above_hull_meV_per_atom": 2, "magnetic_order": "none"}, "notes_on_the_results": {"notes": ["The band edges are HSE06's, by our DFT code, 5.7 eV apart. Aligned by the mean electrostatic potential, HSE06's valence-band top lies 0.60 eV below r²SCAN's, and its conduction-band bottom 0.37 eV above r²SCAN's, whose gap is 4.73 eV with the supercell's settings. Unless it is said below, a deep level stays put while those edges move, so its depth changes by that edge's shift.", "The defect's levels aren't settled, since at a charge of +2, 0 and −1 a run didn't finish or didn't settle.", "The study goes on without counting those runs of the defect, so none of the numbers below is settled. That leaves no calculated state at a charge of +2, though one there may be stable. It may lie far lower, so any formation energy below may be far too high, and any charge beyond those that were calculated is a guess. As the Fermi level rises through the gap, the defect's charge goes from +1 to 0, then −1. (+1/0) lies 4.48 eV above the valence-band top and 1.22 eV below the conduction-band bottom. (0/−1) lies 5.12 eV above the valence-band top and 0.57 eV below the conduction-band bottom.", "At a charge of +1, with one unpaired electron and 98% of the atoms' spin on one Ce, it has 6 O at 2.57 to 2.82 Å, 3 N at 2.75 Å and 3 C at 3.24 Å, where Ba had 3 N at 2.82 Å, 6 O at 2.87 to 2.93 Å and 3 C at 3.32 Å. At a charge of 0, with two unpaired electrons and 74% of the atoms' spin on one Ce, it has 6 O at 2.63 to 2.94 Å, 3 N at 2.69 to 2.80 Å and 3 C at 3.21 to 3.33 Å, where Ba had 3 N at 2.82 Å, 6 O at 2.87 to 2.93 Å and 3 C at 3.32 Å. At a charge of −1, with one unpaired electron and 93% of the atoms' spin on one Ce, it has 6 C at 2.38 to 3.32 Å, 5 N at 2.60 to 2.80 Å and 3 O at 2.66 to 2.89 Å, where Ba had 3 N at 2.82 Å, 6 O at 2.87 to 2.93 Å and 3 C at 3.32 Å (of which 3 O are now 3.58 to 3.74 Å away), and lies 0.9 Å off the site.", "Formation energy, not settled: 1.23 eV with the Fermi level in mid-gap (−1.62 eV at the valence-band top and 2.29 eV at the conduction-band bottom), with chemical potentials, counted from the elements at 0 K, of −5.76 eV for Ce and −4.16 eV for Ba, in equilibrium with elemental C, solid MgO from the Materials Project, solid BaCO₃ from the Materials Project, solid BaC₂O₂N₂ from the Materials Project and solid CeO₂ from the Materials Project. By these energies the crystal can't form from N₂ and O₂ at 1000 K and 1 bar (−1.03 eV for N and −1.10 eV for O), so the growth that needs the least of those gases is taken, whether or not it is the best. Where the energy is below zero, the defect would form until it had moved the Fermi level.", "At a charge of 0 the defect can capture a hole from the valence-band top, which frees 4.48 eV. Its luminescence isn't settled, since its levels aren't, so these numbers are only for information. The atoms then move, by 1.6 amu^½ Å in mass-weighted distance, and give 0.48 eV to phonons, so the emission peaks at 4.00 eV. Of that relaxation, 0.29 eV is the correction for the cell's size, mostly for the ions' polarisation beyond it. The motion and its forces are only those within the cell. By the forces that set off that motion, the phonons' mean energy is 84 meV, and so the Huang–Rhys factor is 5.7. That makes the band 0.47 eV wide at half its height in the cold, and 0.49 eV at 300 K. The two states' parabolas cross 8.3 eV up, which is the classical barrier to capture without light. Any error in HSE06's gap passes into these energies.", "At a charge of +2, 0 and −1 at least one starting structure didn't settle, or rearranged the whole cell, and is left out. Where Ce has a partly filled d or f shell, its levels are less sure, since r²SCAN misplaces such a shell. Spin–orbit coupling is left out, though it is strong in the f shell of Ce."]}, "run_times": {"this_property": ["Our DFT code, r²SCAN single point (21 atoms, 50 k-points): 9 s on 4 vCPUs (AMD EPYC).", "Our DFT code, HSE06 single point with band energies (21 atoms, 3×3×3 k-mesh, bands at 2 k-points): 35 s on 16 vCPUs (AMD EPYC).", "Our DFT code, r²SCAN single point with band energies (21 atoms, 98 k-points, bands at 4 k-points): 12 s on 4 vCPUs (AMD EPYC).", "Our DFT code, r²SCAN DFPT Γ-point phonons, permittivity and Born charges with their ground state (21 atoms, 50 k-points, further k-points of its own for the field's response): 28 s on 16 vCPUs (AMD EPYC).", "pydefect, finite-size charge corrections, 32 runs: 2 to 4 s each on 4 vCPUs, summing to 71 s.", "Its runs, timed or not, include those on the perfect crystal, and any on an element, but not those behind its hull of competing phases."]}}